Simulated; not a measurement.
{"formula": "Ba2Pt6ZnP", "space_group": "R-3m", "property": "plasma frequency and Fermi velocity", "method": {"name": "r²SCAN", "program": "The DFT code and BoltzTraP2 26.3.1", "known_error": "In our tests on 28 metals, its plasma frequencies missed the measured ones by 13% in the median and were mostly too high, most of all in the magnets Fe and FeSn, at 1.7 and 2.6 times the measured."}, "notes": ["BoltzTraP2 interpolated the bands from 781 irreducible k-points. The sums over the Fermi surface are at 300 K, without spin–orbit coupling. The plasma frequency is Drude's, unscreened. All electrons are taken to have one mean free path λ, which isn't calculated. Correlations that make electrons heavier are left out."], "structure": {"cell": {"a": 6.519, "c": 17.224}, "sites": [["Ba", "6c", 0, 0, 0.2916], ["Pt", "18h", 0.1371, 0.8629, 0.119], ["Zn", "3a", 0, 0, 0], ["P", "3b", 0, 0, 0.5]], "relaxed_in": "r²SCAN", "starting_structure": "a calculated one from the Alexandria database"}, "values": {"plasma_frequency_eV": 2.84, "rms_fermi_velocity_1e5_m_per_s": 3.63, "resistivity_times_mean_free_path_1e-16_ohm_m2": 24.7, "lowest_plasma_frequency_eV": 1.56, "highest_plasma_frequency_eV": 3.3, "resistivity_times_mean_free_path_along_best_axis_1e-16_ohm_m2": 18.7, "resistivity_times_mean_free_path_along_worst_axis_1e-16_ohm_m2": 66.8}, "ground_state": {"method": "r²SCAN", "program": "dft", "energy_above_hull_meV_per_atom": 41, "magnetic_order": "none"}, "notes_on_the_results": {"notes": ["The plasma frequency is 3.30 eV in the ab plane and 1.56 along c, with a root mean square of 2.84. On their own k-mesh, these sums have 0.50 states per eV and atom at the Fermi level.", "The resistivity times λ is 18.7 × 10⁻¹⁶ Ω m² in the ab plane and 66.8 along c, with a harmonic mean of 24.7."]}, "run_times": {"this_property": ["r²SCAN single point with band energies (10 atoms, 6×6×6 k-mesh, bands at 44 k-points): 21 s on 4 vCPUs (AMD EPYC).", "r²SCAN single point with band energies, 6 runs (10 atoms, 6×6×6 k-mesh): from 12 s (bands at 111 k-points) to 23 s (bands at 781 k-points) on 16 vCPUs (AMD EPYC), summing to 1.9 min.", "BoltzTraP2, band interpolation and Boltzmann transport, 4 runs (10 atoms, 4 bands): from 3 s (44 irreducible k-points) to 9 s (781 irreducible k-points) on 4 vCPUs (AMD EPYC), summing to 23 s.", "Together these used 33 vCPU-minutes."]}}